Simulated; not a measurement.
{"material": "amorphous Al₃₅Si₂₇Hf₂₃Zr₁₅ oxide", "family": "amorphous high-κ oxides", "design": {"base": "Al", "second": "Si", "second_percent": 27, "third": "Hf", "third_percent": 23, "fourth": "Zr", "fourth_percent": 15, "nitrogen": 0}, "nominal_atomic_percent": {"Al": 12.39, "Hf": 8.14, "O": 64.6, "Si": 9.56, "Zr": 5.31}, "method": "One cell of this glass, which learned potentials quenched from the melt and DFT then relaxed. One cell's values scatter about the glass's. Springs kept the hot anions from pairing. So fast a quench leaves more disorder than a real glass has, and the composition may really crystallise or unmix. VASP then calculated the cells in r²SCAN+rVV10 at one k-point, without spin. A cell counts as relaxed if no force is over 0.15 eV/Å. A learned potential proposes how the ions follow a strain or a field, and directions in which it slides are pinned. That can leave one cell's modulus a fifth too high. The moduli are Voigt's averages, an upper bound. Neighbours are counted within 1.32 times the cation's usual distance to its three nearest anions, and their means are over the cations. The mean bond length averages each kind of bond's median. The formation energy is from the elements' crystals and molecules, whose runs had their own cutoff and k-meshes, with no correction. The electrons' responses are plain r²SCAN's. The spectrum is of independent electrons on a finer mesh, with the empty bands raised by HSE06's shift. Tauc's line is fitted where α is 30,000 to 200,000 per cm, and no gap is given where it ends well below the cells' lowest transitions. The index is at 633 nm, from ε∞ in a finite field, with that spectrum's dispersion.", "check_against_measurements": {"summary": "Against measurements on dense films and bulk glasses of oxides and oxynitrides, this method's mean error, and its root-mean-square error in a change, were: density 1% low and 5% (45 cases); Young's modulus 18% low and 21% (29 cases); index 1% high and 3% (34 cases); dielectric constant κ 3% low and 37% (76 cases); Tauc gap 13% low and 23% (31 cases, and 1 with no value). Over amorphous materials of all sorts, they were 1% high and 2% for 50 bond lengths, and 1% high and 13% for 53 coordination numbers. No formation energy or thermal conductivity was compared.", "properties": {"density": {"bar": "met", "least_change_taken_as_resolved": "12%"}, "Young's modulus": {"bar": "missed, with an error in a change of 21% (23% among films), against a bar of 11% and 64% for predicting no change", "least_change_taken_as_resolved": "26%"}, "refractive index": {"bar": "missed, with an error in a change of 4.1% among films, against a bar of 3.5% and 19% for predicting no change", "least_change_taken_as_resolved": "7%"}, "dielectric constant κ": {"bar": "missed, with an error in a change of 37% (45% among films), against a bar of 15% and 90% for predicting no change", "least_change_taken_as_resolved": "57%"}, "Tauc gap": {"bar": "missed, with an error in a change of 23%, against a bar of 9% and 39% for predicting no change", "least_change_taken_as_resolved": "26%"}, "mean bond length": {"bar": "missed, with an error in a change of 2.7% among films, against a bar of 2% and 22% for predicting no change", "least_change_taken_as_resolved": "4%"}, "mean coordination number": {"bar": "missed, with an error in a change of 13% (15% among films), against a bar of 10% and 69% for predicting no change", "least_change_taken_as_resolved": "17%"}}}, "atoms_in_the_cell": {"Al": 12, "Hf": 8, "O": 64, "Si": 10, "Zr": 5}, "density_g_per_cm3": 4.669, "mean_coordination": 4.971, "mean_bond_length_angstrom": 1.917, "formation_energy_ev_per_atom": -3.316, "static_dielectric_constant": 9.079, "refractive_index": 1.779, "tauc_gap_ev": 5.841, "electronic_dielectric_constant": 3.101, "hse06_gap_between_levels_at_gamma_ev": 5.569, "failures": ["It gave no elastic constants. They came out unstable, which this method's noise can cause."], "structure_from_the_learned_potential": {"cubic_cell_side_angstrom": 10.809, "positions_angstrom": {"Al": [[2.532, 6.261, 4.686], [9.01, 10.806, 8.17], [4.713, 4.45, 1.409], [8.533, 5.49, 9.43], [0.435, 9.613, 1.53], [0.942, 4.206, 3.281], [1.53, 6.924, 1.76], [10.718, 10.251, 4.394], [9.189, 7.872, 8.586], [5.051, 7.197, 3.0], [4.534, 10.085, 1.099], [10.527, 4.788, 0.58]], "Hf": [[2.171, 1.704, 1.68], [4.106, 0.725, 8.486], [10.164, 6.818, 5.483], [9.912, 3.18, 8.37], [9.817, 1.852, 2.502], [6.187, 3.667, 9.538], [0.862, 0.715, 9.471], [3.143, 9.496, 3.671]], "O": [[7.071, 5.416, 10.473], [4.431, 2.554, 4.395], [4.499, 7.332, 9.015], [2.218, 7.286, 0.173], [9.702, 8.834, 1.489], [10.695, 10.211, 8.043], [5.485, 5.097, 8.072], [9.667, 1.304, 9.173], [4.417, 4.895, 10.351], [6.406, 7.382, 4.03], [10.046, 2.753, 6.452], [7.234, 9.662, 5.117], [9.205, 3.015, 3.981], [8.822, 5.015, 5.783], [2.799, 5.263, 8.477], [3.73, 9.556, 10.421], [4.645, 8.794, 2.264], [5.55, 10.242, 8.533], [1.648, 10.11, 5.023], [7.872, 4.159, 8.245], [9.416, 4.157, 10.232], [4.424, 10.67, 4.548], [10.549, 7.577, 7.522], [2.302, 10.76, 8.043], [10.682, 5.003, 7.898], [3.259, 4.824, 5.295], [3.149, 0.021, 2.061], [1.136, 9.703, 10.686], [9.763, 7.18, 3.608], [4.624, 1.303, 6.7], [8.246, 9.319, 8.686], [1.962, 8.188, 8.656], [3.633, 7.505, 4.095], [5.914, 4.575, 5.425], [10.305, 8.988, 5.515], [5.976, 7.711, 6.644], [9.836, 6.756, 9.825], [10.661, 6.396, 1.401], [8.276, 0.616, 6.778], [6.649, 1.316, 4.848], [7.803, 6.769, 8.365], [0.424, 1.467, 0.708], [1.893, 5.715, 3.006], [0.27, 0.068, 2.748], [6.624, 8.072, 10.641], [10.572, 3.817, 1.991], [4.464, 2.706, 9.006], [1.436, 7.173, 5.708], [4.642, 4.845, 3.13], [8.049, 6.724, 1.631], [1.216, 4.87, 10.489], [9.205, 0.432, 4.278], [0.204, 4.756, 4.792], [1.068, 2.657, 8.813], [5.448, 6.288, 1.473], [8.209, 7.311, 5.88], [5.952, 3.223, 0.893], [7.031, 1.913, 9.918], [8.12, 1.652, 1.557], [3.156, 3.412, 1.153], [2.72, 1.387, 10.294], [1.532, 8.543, 2.457], [1.397, 2.507, 3.309], [5.724, 0.51, 0.954]], "Si": [[6.909, 8.128, 5.342], [6.778, 6.708, 0.631], [4.279, 5.779, 8.916], [6.732, 1.727, 0.706], [9.456, 7.358, 2.053], [9.745, 3.777, 5.267], [7.869, 0.339, 5.268], [5.038, 1.236, 5.146], [4.567, 4.166, 4.611], [2.399, 8.69, 10.166]], "Zr": [[7.043, 5.587, 6.672], [2.695, 3.475, 9.882], [1.138, 9.147, 6.88], [6.187, 8.442, 8.676], [0.954, 6.252, 8.891]]}}, "structure_relaxed_by_dft": {"cubic_cell_side_angstrom": 10.77, "positions_angstrom": {"Al": [[2.496, 6.206, 4.718], [8.95, 0.015, 8.169], [4.701, 4.443, 1.404], [8.487, 5.474, 9.376], [0.447, 9.572, 1.534], [0.922, 4.179, 3.255], [1.554, 6.888, 1.774], [10.703, 10.231, 4.392], [9.146, 7.866, 8.595], [5.002, 7.051, 3.027], [4.559, 9.993, 1.12], [10.481, 4.808, 0.548]], "Hf": [[2.201, 1.669, 1.665], [4.083, 0.751, 8.441], [10.118, 6.783, 5.504], [9.882, 3.176, 8.313], [9.813, 1.839, 2.478], [6.159, 3.655, 9.49], [0.847, 0.717, 9.451], [3.147, 9.416, 3.671]], "O": [[7.039, 5.402, 10.422], [4.405, 2.54, 4.297], [4.474, 7.329, 8.991], [2.274, 7.253, 0.209], [9.661, 8.817, 1.499], [10.634, 10.179, 8.054], [5.463, 5.095, 8.034], [9.619, 1.327, 9.148], [4.403, 4.882, 10.304], [6.371, 7.281, 4.047], [9.974, 2.719, 6.397], [7.222, 9.63, 4.998], [9.149, 3.035, 3.915], [8.76, 5.007, 5.73], [2.789, 5.253, 8.421], [3.759, 9.527, 10.377], [4.623, 8.676, 2.27], [5.542, 10.25, 8.463], [1.663, 10.069, 5.016], [7.838, 4.161, 8.184], [9.386, 4.145, 10.157], [4.438, 10.611, 4.516], [10.488, 7.583, 7.519], [2.288, 10.723, 8.023], [10.635, 5.007, 7.772], [3.229, 4.763, 5.311], [3.162, 10.75, 2.06], [1.169, 9.663, 10.663], [9.725, 7.141, 3.621], [4.573, 1.332, 6.641], [8.202, 9.308, 8.718], [1.96, 8.156, 8.638], [3.611, 7.441, 4.139], [5.888, 4.508, 5.413], [10.276, 8.965, 5.503], [5.933, 7.738, 6.619], [9.802, 6.711, 9.792], [10.642, 6.39, 1.404], [8.204, 0.578, 6.76], [6.628, 1.338, 4.822], [7.76, 6.771, 8.339], [0.432, 1.439, 0.707], [1.89, 5.678, 3.021], [0.3, 0.064, 2.746], [6.573, 8.067, 10.627], [10.542, 3.81, 1.94], [4.431, 2.721, 8.945], [1.43, 7.115, 5.77], [4.618, 4.903, 3.142], [8.025, 6.693, 1.631], [1.208, 4.876, 10.418], [9.2, 0.462, 4.272], [0.204, 4.729, 4.779], [1.069, 2.653, 8.771], [5.423, 6.236, 1.449], [8.179, 7.319, 5.89], [5.932, 3.207, 0.888], [6.985, 1.887, 9.861], [8.118, 1.634, 1.525], [3.157, 3.415, 1.165], [2.717, 1.393, 10.276], [1.527, 8.5, 2.479], [1.363, 2.477, 3.274], [5.723, 0.483, 0.984]], "Si": [[6.88, 8.112, 5.308], [6.753, 6.688, 0.633], [4.259, 5.776, 8.878], [6.72, 1.707, 0.703], [9.428, 7.335, 2.066], [9.681, 3.764, 5.222], [7.844, 0.345, 5.229], [5.014, 1.239, 5.093], [4.536, 4.141, 4.599], [2.43, 8.645, 10.144]], "Zr": [[6.999, 5.581, 6.629], [2.678, 3.48, 9.847], [1.136, 9.137, 6.877], [6.16, 8.446, 8.652], [0.953, 6.234, 8.793]]}}, "run_times": ["melt and quench on the learned potential PET-MAD-S 1.6 (with VASP's single points, to correct its pressure), 6 runs (96 to 99 atoms): 6,028 to 8,224 s each on 4 vCPUs (AMD EPYC).", "r²SCAN+rVV10 relaxation in VASP, 6 runs (96 to 99 atoms): 416 to 603 s each on 16 vCPUs (AMD EPYC, Intel Xeon).", "r²SCAN response to a field in VASP, 4 runs (96 to 99 atoms): 1,099 to 1,766 s each on 16 vCPUs (AMD EPYC, Intel Xeon).", "r²SCAN+rVV10 force constants in VASP, 4 runs (96 to 99 atoms): 587 to 779 s each on 16 vCPUs (AMD EPYC).", "r²SCAN+rVV10 elastic constants in VASP, 4 runs (96 to 99 atoms): 638 to 2,287 s each on 16 vCPUs (AMD EPYC, Intel Xeon).", "HSE06 levels in VASP, 4 runs (96 to 99 atoms): 180 to 240 s each on 16 vCPUs (AMD EPYC, Intel Xeon).", "r²SCAN optical spectrum in VASP, 4 runs (96 to 99 atoms): 575 to 1,017 s each on 16 vCPUs (AMD EPYC).", "r²SCAN+rVV10 elastic constants in VASP, with no result, 2 runs: 1,057 to 1,132 s each on 16 vCPUs (AMD EPYC)."]}